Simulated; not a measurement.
{"formula": "Bi2MgTe4", "space_group": "R-3m", "property": "effective masses", "method": {"name": "r²SCAN+rVV10 without spin–orbit coupling or phonons, as the bare bands' conductivity masses, averaged over each edge's carriers at 300 K", "program": "The DFT code and BoltzTraP2 26.3.1", "known_error": "In our tests on two lead chalcogenides, of whose gaps spin–orbit coupling takes much, masses without it were about four times the measured ones or more."}, "notes": ["A carrier's mass is the harmonic mean over directions.", "The distance to the next band is the least at one k-point, among the states within 0.1 eV of the edge.", "The remaining notes are on the crystal's structure and ground state.", "The ground state's two gaps alone don't show whether spin–orbit coupling has inverted the bands.", "Without spin–orbit coupling, the gap in r²SCAN+rVV10 of a compound of Pb, Bi or Po can be far wider than the real one, as it is in PbTe and Bi₂Te₃.", "With spin–orbit coupling a gap in r²SCAN+rVV10 is usually too narrow, unless the bands are inverted, so it needn't be nearer the real one than the gap without."], "caution": "Some of these results are doubtful; see the notes after them.", "values": {"electron_mass_mₑ": 0.24, "electron_masses_by_direction_mₑ": {"in the ab plane": 0.21, "along c": 0.34}, "electron_density_of_states_mass_mₑ": 0.6, "effective_density_of_conduction_states_at_300_K_per_cm3": 1.2e+19, "conduction_bottom_at": "Γ", "distance_to_the_next_conduction_band_eV": 0.36, "hole_mass_mₑ": 0.48, "hole_masses_by_direction_mₑ": {"in the ab plane": 0.43, "along c": 0.61}, "hole_density_of_states_mass_mₑ": 0.43, "effective_density_of_valence_states_at_300_K_per_cm3": 7.2e+18, "valence_top_at": "Γ", "distance_to_the_next_valence_band_eV": 0.52}, "structure": {"cell": {"a": 4.347, "c": 41.814}, "sites": [["Bi", "6c", 0, 0, 0.4224], ["Mg", "3a", 0, 0, 0], ["Te", "6c", 0, 0, 0.1301], ["Te", "6c", 0, 0, 0.2947]], "relaxed_in": "r²SCAN+rVV10", "starting_structure": "a calculated one, made by putting other elements into a structure from the Materials Project or the Crystallography Open Database and relaxing it with the learned potential PET-OMat"}, "ground_state": {"method": "r²SCAN+rVV10", "program": "dft", "energy_above_hull_meV_per_atom": 9, "magnetic_order": "none"}, "notes_on_the_results": {"notes": ["Spin–orbit coupling, which is left out, takes much of HSE06's gap, so the real masses may be far from these, and even several times lighter.", "Spin–orbit coupling may invert these bands, which would make these masses false."]}, "run_times": {"this_property": ["r²SCAN+rVV10 single point with band energies (7 atoms, 49 k-points, bands at 30 k-points): 9 s on 4 vCPUs (AMD EPYC).", "r²SCAN+rVV10 single point with band energies, 5 runs (7 atoms, 49 k-points): from 10 s (bands at 204 k-points) to 22 s (bands at 255 k-points) on 16 vCPUs (AMD EPYC), summing to 71 s.", "BoltzTraP2, band interpolation and Boltzmann transport (7 atoms, 5 bands, 713 irreducible k-points): 13 s on 4 vCPUs (AMD EPYC).", "Together these used 20 vCPU-minutes."]}}